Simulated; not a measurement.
{"material": "amorphous SiO₂/largely crystalline HfO₂ with an oxide layer of 75% Ta and 25% V", "family": "dipole layers between amorphous silica and largely crystalline hafnia", "design": {"dopant": "Ta", "codopant": "V", "share": 25}, "added_cations_1e14_per_cm2": {"Ta": 5.44, "V": 1.81}, "method": "Learned potentials made this structure. NEP89 quenched the two films, and PET-MAD relaxed them, and then, with every mass set to 25 u, melted the middle of the stack at 5000 K, held it at 3200 K for 4.5 ps, cooled it to 1400 K in 9 ps and then to 100 K, and relaxed it. r²SCAN at 500 eV (PAW, Γ point, dipole correction) then relaxed it for up to 12 steps, towards 0.12 eV/Å. Atoms tagged 0 stayed where the potentials put them, and those tagged 2 moved as one body. The undoped stacks' and crystalline oxides' values were calculated beforehand in the DFT code, with the same PAW files. A threshold shift is the vacuum step of a blank, which is the same stack with a layer of HfO₂, less this stack's.", "check_against_measurements": "This method missed its check: for six elements, differences between mean shifts were 0.32 V off, where 0.25 was allowed and predicting no change gives 0.44. That supports a large change's direction, and not its size. The other quantities are unchecked. No measured shift was compared for V.", "limits": "There is no silicon channel, gate metal or fixed charge, and the layer was put at the interface by hand. The potentials have no explicit long-range electrostatics. PET-MAD's energies favour large dipoles more than r²SCAN's do, so it probably exaggerates differences between layers. The slab's free faces can set its gap. The melt's height is fixed by an assumed volume for each oxide, which the added thickness mostly repeats.", "note": "This is one small glass. Its step scatters from glass to glass by 0.6 to 1.2 V, depending on the layer, so only the mean of many is a prediction. A state's shares are as the DFT code divides it among the atoms, and another division would give other shares.", "zero_of_the_shifts": "The blank only adds HfO₂ to HfO₂, which should shift nothing, yet its vacuum step lies 0.26 ± 0.05 V from that of the stack with no layer, for an unknown cause. So the zero of these shifts is unsure by about that much, and those from the blank were mostly more negative than the measured ones. This layer's mean shift is negative from the blank and positive from the stack with no layer, so the calculation doesn't show which way it moves a threshold.", "threshold_shift_of_all_cells_V": {"mean": -0.199, "standard_error": 0.051, "cells": 126, "mean_from_the_stack_with_no_layer": 0.058}, "r2SCAN": {"vacuum_step_hafnia_less_silica_eV": -1.388, "slab_gap_eV": 2.711, "highest_filled_state_shares": {"O": 0.93, "Si": 0.0, "Hf": 0.03, "Ta": 0.04, "V": 0.0}, "lowest_empty_state_shares": {"O": 0.26, "Si": 0.0, "Hf": 0.03, "Ta": 0.02, "V": 0.69}, "threshold_shift_V": -0.441, "largest_force_left_eV_per_angstrom": 0.064, "dopants": {"Ta": {"effective_coordination_number": 4.54, "oxygen_bond_angstrom": 1.9, "share_of_its_oxygens_on_Si": 0.1, "share_of_its_oxygens_on_Hf": 0.43}, "V": {"effective_coordination_number": 4.07, "oxygen_bond_angstrom": 1.742, "share_of_its_oxygens_on_Si": 0.0, "share_of_its_oxygens_on_Hf": 0.56}}, "Si_O_Si_bridges": 47, "oxygens_on_one_Si": 2, "O_O_bonds": 0}, "structure_from_the_learned_potentials": {"cell_angstrom": [10.5, 10.5, 30.0], "elements": "O O Si O O Si O O O O Si Si O Si O O Si Si Si O Si O O O Si Si O O O O Si Si O O O O Si O O O O O Si O Si Si O Si O O O O Si O O O O O O O O Si O Si Si Si O O Si O O O O O Hf O O O O O O Hf Hf Hf Hf O Hf Hf O O O O O O O Hf O Hf O O O O O O Hf O Hf Hf O O Hf O Hf O O O O O Hf Hf Hf O O Hf O O O Hf O O O Hf Hf O O Hf O O O O Hf Hf O O O Ta O O V Ta Ta O O O O O O O O V Ta O Ta O Ta O O O O O O O", "tags": "1001110011011110011100101001010001101000000101000011000101100111111101012112212121111221111122222121122112221122212211111111222211122122121122221111111111111111111111111111", "positions_angstrom": [[10.176, 5.371, 10.376], [4.109, 6.675, 7.478], [1.584, 4.051, 8.001], [9.453, 9.526, 12.249], [7.485, 5.583, 10.747], [1.007, 4.518, 10.815], [2.352, 7.379, 5.724], [8.678, 5.124, 7.618], [3.586, 2.035, 10.257], [8.752, 3.213, 9.667], [1.629, 8.667, 6.445], [8.91, 5.515, 11.415], [1.087, 7.899, 12.656], [1.758, 8.676, 9.664], [6.962, 10.17, 12.168], [1.655, 8.47, 8.071], [7.398, 9.168, 8.534], [2.252, 6.935, 12.018], [8.35, 10.344, 11.394], [5.246, 1.517, 12.176], [3.836, 0.393, 6.303], [2.869, 3.189, 7.533], [3.529, 7.013, 12.97], [0.127, 3.354, 7.837], [4.939, 7.666, 12.517], [7.943, 5.652, 6.254], [7.91, 9.407, 5.434], [0.247, 8.555, 10.284], [6.96, 10.434, 7.614], [2.558, 7.518, 10.504], [5.672, 6.67, 7.897], [6.789, 10.482, 5.993], [5.194, 10.15, 5.752], [2.498, 10.122, 9.871], [4.574, 9.24, 12.232], [5.534, 3.272, 6.659], [10.234, 8.196, 11.8], [0.074, 8.82, 5.957], [6.182, 8.06, 8.593], [6.534, 6.389, 6.566], [7.602, 4.289, 5.381], [2.514, 9.981, 6.051], [3.943, 3.288, 6.303], [5.162, 10.482, 10.093], [9.007, 8.393, 6.16], [5.462, 10.481, 11.696], [3.984, 0.674, 7.908], [2.973, 6.073, 6.472], [8.116, 2.613, 7.284], [3.692, 1.853, 5.549], [0.471, 3.02, 11.207], [1.949, 4.373, 9.543], [9.042, 3.619, 8.132], [3.614, 4.779, 5.649], [7.008, 1.477, 5.348], [5.334, 6.756, 11.218], [8.846, 6.849, 5.607], [1.753, 5.392, 11.945], [8.856, 4.05, 12.174], [8.65, 8.45, 7.758], [5.913, 5.393, 8.865], [3.764, 0.591, 9.498], [8.844, 1.383, 11.48], [9.343, 2.865, 11.142], [4.335, 2.728, 11.548], [5.917, 5.405, 10.509], [9.219, 6.956, 12.079], [5.213, 4.039, 11.07], [7.038, 2.917, 6.118], [8.037, 9.733, 9.918], [1.665, 5.462, 7.223], [4.233, 1.227, 14.949], [0.344, 5.945, 24.645], [8.79, 7.601, 19.0], [2.397, 4.164, 20.413], [7.984, 7.686, 22.636], [5.264, 0.691, 22.831], [0.013, 0.495, 14.832], [8.028, 2.435, 24.591], [3.223, 8.206, 18.819], [0.338, 2.445, 24.65], [4.874, 9.406, 19.145], [2.242, 7.762, 20.542], [10.203, 5.96, 19.206], [1.244, 4.296, 16.456], [0.337, 9.448, 24.652], [6.736, 4.186, 24.218], [7.6, 7.687, 20.53], [9.033, 9.425, 20.99], [4.523, 6.17, 17.953], [8.981, 4.165, 19.088], [9.104, 2.453, 21.012], [7.984, 4.184, 22.633], [8.028, 9.431, 24.597], [5.263, 4.191, 22.828], [1.486, 7.696, 24.222], [0.013, 0.693, 22.834], [2.43, 0.718, 20.519], [2.734, 7.702, 22.636], [6.562, 2.318, 20.415], [8.449, 5.536, 14.73], [7.984, 0.683, 22.638], [5.263, 7.694, 22.83], [1.292, 2.493, 20.693], [4.941, 2.54, 19.152], [0.011, 7.696, 22.836], [4.148, 2.442, 23.117], [6.734, 7.686, 24.221], [0.975, 4.172, 18.691], [0.996, 0.672, 19.023], [1.484, 0.696, 24.226], [8.033, 5.93, 24.591], [9.399, 2.44, 23.12], [5.826, 1.677, 17.475], [5.587, 2.439, 24.645], [2.779, 9.447, 24.596], [6.601, 5.89, 20.883], [7.816, 2.086, 15.151], [7.666, 4.173, 20.538], [10.264, 9.511, 19.31], [10.295, 2.432, 19.234], [3.915, 0.718, 19.074], [4.988, 8.964, 17.152], [7.801, 0.741, 20.597], [2.735, 4.194, 22.632], [2.784, 5.946, 24.586], [2.782, 2.449, 24.594], [9.401, 5.94, 23.119], [3.593, 3.922, 18.867], [1.986, 6.139, 17.074], [3.898, 5.933, 20.76], [9.397, 9.443, 23.123], [6.733, 0.686, 24.223], [3.824, 9.391, 20.975], [5.591, 5.94, 24.642], [4.151, 5.943, 23.114], [6.115, 4.368, 19.078], [0.013, 4.191, 22.834], [10.029, 9.522, 17.22], [1.25, 9.496, 20.844], [1.489, 4.193, 24.22], [4.147, 9.443, 23.121], [5.586, 9.439, 24.649], [2.734, 0.7, 22.639], [2.331, 2.629, 16.187], [3.252, 7.443, 16.98], [5.295, 3.449, 15.278], [0.017, 3.631, 14.825], [5.182, 5.851, 19.47], [0.35, 9.301, 15.665], [5.962, 8.377, 15.53], [6.588, 9.715, 20.172], [1.309, 5.892, 20.627], [7.39, 7.458, 16.305], [5.836, 7.541, 19.429], [9.105, 5.951, 20.973], [9.891, 5.719, 16.979], [2.079, 8.834, 16.13], [4.355, 7.264, 15.487], [8.891, 6.563, 15.825], [3.505, 3.163, 14.748], [3.38, 3.113, 12.799], [5.923, 1.576, 15.64], [3.851, 2.457, 20.985], [9.664, 2.137, 15.399], [0.756, 7.749, 19.086], [6.442, 10.18, 15.265], [9.917, 7.826, 15.003], [10.112, 2.452, 17.129], [8.963, 0.758, 19.031], [6.058, 7.741, 13.687], [2.577, 4.773, 14.988]]}, "structure_after_r2SCAN": {"cell_angstrom": [10.5, 10.5, 30.0], "elements": "O O Si O O Si O O O O Si Si O Si O O Si Si Si O Si O O O Si Si O O O O Si Si O O O O Si O O O O O Si O Si Si O Si O O O O Si O O O O O O O O Si O Si Si Si O O Si O O O O O Hf O O O O O O Hf Hf Hf Hf O Hf Hf O O O O O O O Hf O Hf O O O O O O Hf O Hf Hf O O Hf O Hf O O O O O Hf Hf Hf O O Hf O O O Hf O O O Hf Hf O O Hf O O O O Hf Hf O O O Ta O O V Ta Ta O O O O O O O O V Ta O Ta O Ta O O O O O O O", "tags": "1001110011011110011100101001010001101000000101000011000101100111111101012112212121111221111122222121122112221122212211111111222211122122121122221111111111111111111111111111", "positions_angstrom": [[10.155, 5.349, 10.347], [4.109, 6.675, 7.478], [1.584, 4.051, 8.001], [9.423, 9.506, 12.247], [7.456, 5.546, 10.767], [0.988, 4.502, 10.799], [2.352, 7.379, 5.724], [8.678, 5.124, 7.618], [3.577, 2.014, 10.236], [8.738, 3.189, 9.658], [1.629, 8.667, 6.445], [8.897, 5.493, 11.398], [1.052, 7.89, 12.647], [1.744, 8.671, 9.66], [6.943, 10.165, 12.178], [1.655, 8.47, 8.071], [7.398, 9.168, 8.534], [2.205, 6.917, 12.001], [8.328, 10.335, 11.398], [5.224, 1.504, 12.17], [3.836, 0.393, 6.303], [2.869, 3.189, 7.533], [3.488, 6.994, 12.939], [0.127, 3.354, 7.837], [4.897, 7.637, 12.487], [7.943, 5.652, 6.254], [7.91, 9.407, 5.434], [0.231, 8.567, 10.274], [6.96, 10.434, 7.614], [2.521, 7.493, 10.491], [5.672, 6.67, 7.897], [6.789, 10.482, 5.993], [5.194, 10.15, 5.752], [2.497, 10.105, 9.875], [4.559, 9.221, 12.228], [5.534, 3.272, 6.659], [10.209, 8.188, 11.778], [0.074, 8.82, 5.957], [6.182, 8.06, 8.593], [6.534, 6.389, 6.566], [7.602, 4.289, 5.381], [2.514, 9.981, 6.051], [3.943, 3.288, 6.303], [5.157, 10.464, 10.092], [9.007, 8.393, 6.16], [5.443, 10.466, 11.696], [3.984, 0.674, 7.908], [2.973, 6.073, 6.472], [8.116, 2.613, 7.284], [3.692, 1.853, 5.549], [0.464, 2.997, 11.172], [1.951, 4.377, 9.541], [9.042, 3.619, 8.132], [3.614, 4.779, 5.649], [7.008, 1.477, 5.348], [5.301, 6.741, 11.186], [8.846, 6.849, 5.607], [1.701, 5.378, 11.945], [8.868, 4.033, 12.161], [8.65, 8.45, 7.758], [5.913, 5.393, 8.865], [3.761, 0.569, 9.494], [8.83, 1.372, 11.491], [9.337, 2.846, 11.129], [4.307, 2.706, 11.531], [5.892, 5.382, 10.504], [9.198, 6.944, 12.037], [5.184, 4.019, 11.061], [7.038, 2.917, 6.118], [8.023, 9.725, 9.924], [1.665, 5.462, 7.223], [4.064, 1.116, 14.846], [0.002, 5.737, 24.586], [8.496, 7.393, 18.937], [2.095, 3.961, 20.35], [7.642, 7.478, 22.577], [4.922, 0.483, 22.772], [-0.137, 0.342, 14.783], [7.686, 2.226, 24.531], [2.944, 8.005, 18.746], [-0.004, 2.237, 24.591], [4.58, 9.208, 19.106], [1.941, 7.556, 20.471], [9.911, 5.762, 19.149], [1.055, 4.129, 16.408], [-0.005, 9.239, 24.592], [6.394, 3.977, 24.159], [7.309, 7.488, 20.468], [8.728, 9.217, 20.927], [4.295, 5.964, 17.905], [8.693, 3.956, 19.017], [8.791, 2.247, 20.944], [7.642, 3.975, 22.573], [7.686, 9.223, 24.537], [4.921, 3.982, 22.769], [1.144, 7.488, 24.163], [-0.328, 0.485, 22.775], [2.129, 0.517, 20.456], [2.392, 7.494, 22.576], [6.257, 2.096, 20.345], [8.288, 5.438, 14.613], [7.642, 0.474, 22.579], [4.921, 7.486, 22.771], [0.976, 2.293, 20.633], [4.64, 2.332, 19.09], [-0.331, 7.487, 22.776], [3.806, 2.233, 23.058], [6.392, 7.478, 24.162], [0.702, 3.977, 18.632], [0.72, 0.473, 18.961], [1.142, 0.487, 24.166], [7.691, 5.722, 24.532], [9.057, 2.232, 23.06], [5.575, 1.487, 17.432], [5.245, 2.231, 24.586], [2.438, 9.239, 24.536], [6.297, 5.672, 20.825], [7.615, 1.935, 15.105], [7.373, 3.955, 20.469], [9.984, 9.308, 19.244], [10.004, 2.229, 19.171], [3.628, 0.512, 19.026], [4.798, 8.769, 17.135], [7.51, 0.532, 20.531], [2.393, 3.985, 22.573], [2.443, 5.738, 24.527], [2.44, 2.24, 24.534], [9.059, 5.731, 23.06], [3.306, 3.725, 18.808], [1.782, 5.974, 17.006], [3.587, 5.724, 20.704], [9.055, 9.234, 23.063], [6.391, 0.478, 24.163], [3.506, 9.185, 20.919], [5.249, 5.731, 24.583], [3.81, 5.734, 23.054], [5.82, 4.153, 19.035], [-0.329, 3.982, 22.775], [9.862, 9.313, 17.145], [0.943, 9.291, 20.775], [1.147, 3.985, 24.161], [3.805, 9.235, 23.061], [5.244, 9.23, 24.589], [2.392, 0.492, 22.579], [2.179, 2.5, 16.159], [3.071, 7.255, 16.91], [5.118, 3.328, 15.289], [-0.168, 3.471, 14.795], [4.901, 5.637, 19.446], [0.215, 9.14, 15.599], [5.814, 8.204, 15.532], [6.294, 9.517, 20.113], [0.999, 5.684, 20.572], [7.276, 7.32, 16.286], [5.524, 7.343, 19.434], [8.791, 5.743, 20.908], [9.68, 5.54, 16.911], [1.946, 8.667, 16.055], [4.236, 7.062, 15.45], [8.743, 6.429, 15.741], [3.359, 3.052, 14.71], [3.312, 3.074, 12.748], [5.74, 1.421, 15.604], [3.531, 2.256, 20.92], [9.473, 1.96, 15.331], [0.47, 7.538, 19.026], [6.237, 10.028, 15.27], [9.792, 7.661, 14.92], [9.889, 2.229, 17.072], [8.682, 0.544, 18.964], [5.989, 7.652, 13.677], [2.377, 4.631, 14.925]]}, "run_times": ["melt and quench of 2 cells with the learned potential PET-MAD, 64 runs (172 atoms): 2,149 to 5,078 s each on 4 vCPUs (AMD EPYC, Intel Xeon).", "r²SCAN relaxation, 128 runs (172 atoms): 144 to 738 s each on 16 vCPUs (AMD EPYC, Intel Xeon).", "HSE06 single point, 4 runs (172 atoms): 580 to 1,245 s each on 16 vCPUs (AMD EPYC, Intel Xeon)."]}